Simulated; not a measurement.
{"formula": "Na2Mg(PO4)F", "space_group": "Pbcn", "property": "Bader charges", "method": {"name": "r²SCAN, with Bader's analysis of the density", "program": "our DFT code", "known_error": "In our tests on over 100 crystals, our DFT code's and VASP's mean charges of an element differed by 0.01 e in the median, and by about 0.3 e at most, in perchlorates, where our DFT code's match a calculation with all the electrons."}, "notes": ["A Bader charge is not an oxidation state: in a salt it's usually smaller, and in an alloy it also counts how the atoms share the space.", "Our own script averages the atoms' charges, and gives any maximum of the density on a bond between two like atoms of a non-metal or metalloid to those atoms.", "The remaining notes are on the crystal's structure and ground state.", "The gap in r²SCAN is typically 20 to 30% too narrow, by our tests."], "structure": {"cell": {"a": 5.191, "b": 13.686, "c": 11.648}, "sites": [["Na", "8d", 0.2399, 0.2455, 0.1715], ["Na", "8d", 0.2447, 0.3772, 0.9185], ["Mg", "8d", 0.2209, 0.4865, 0.6765], ["P", "8d", 0.2064, 0.1179, 0.9123], ["O", "8d", 0.0871, 0.1018, 0.6076], ["O", "8d", 0.1473, 0.4639, 0.3476], ["O", "8d", 0.2113, 0.2819, 0.3682], ["O", "8d", 0.2362, 0.3909, 0.5418], ["F", "4c", 0, 0.0896, 0.25], ["F", "4c", 0, 0.6232, 0.25]], "relaxed_in": "r²SCAN", "starting_structure": "a measured one from the Crystallography Open Database"}, "values": {"mean_charges_e": {"Na": 0.89, "Mg": 1.78, "P": 3.88, "O": -1.63, "F": -0.9}, "mean_basin_volumes_Å3": {"Na": 8.3, "Mg": 4.6, "P": 2.8, "O": 16.6, "F": 13.0}}, "ground_state": {"method": "r²SCAN", "program": "our DFT code", "energy_above_hull_meV_per_atom": 0, "magnetic_order": "none"}, "run_times": {"this_property": ["Our DFT code, r²SCAN single point with Bader charges (72 atoms, 60 k-points): 37 s on 16 vCPUs (AMD EPYC)."]}}